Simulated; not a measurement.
{"formula": "TaV", "space_group": "Cmcm", "property": "electric field gradients and quadrupole couplings", "method": {"name": "r²SCAN", "program": "dft", "known_error": "In our tests on 74 crystals, 83 quadrupole couplings of various elements lay typically 10% from the measured ones, and within 25% four times in five, though small ones can be far off."}, "notes": ["The gradients are for atoms at rest. Vzz is the tensor's principal value of largest size. A coupling is the size of eQVzz/h, for the isotope's tabulated quadrupole moment Q (Stone, IAEA, INDC(NDS)-0833, 2021). A site's number counts its element's sites in the structure's order.", "Spin–orbit coupling is left out, which can move the gradients at and beside Ta. In our tests it moved some heavy elements' by next to nothing, and Bi's in Bi₂Se₃ by over half."], "caution": "Some of these results are doubtful; see the notes after them.", "structure": {"cell": {"a": 5.114, "b": 9.035, "c": 8.226}, "sites": [["Ta", "4c", 0, 0.1732, 0.25], ["Ta", "8f", 0, 0.3348, 0.5617], ["V", "4a", 0, 0, 0], ["V", "8g", 0.2486, 0.4181, 0.25]], "relaxed_in": "r²SCAN", "starting_structure": "a calculated one from the Open Quantum Materials Database"}, "values": {"sites": {"Ta1": {"Vzz_1e21_V_per_m2": 25.1, "asymmetry": 0.58, "isotope": "181Ta", "quadrupole_coupling_size_MHz": 1927, "highest_NQR_line_MHz": 398}, "Ta2": {"Vzz_1e21_V_per_m2": 2.06, "asymmetry": 0.49, "isotope": "181Ta", "quadrupole_coupling_size_MHz": 158, "highest_NQR_line_MHz": 33.1}, "V1": {"Vzz_1e21_V_per_m2": 4.35, "asymmetry": 0.19, "Vzz_axis": "at 38° to its shortest bond (to V)", "isotope": "51V", "quadrupole_coupling_size_MHz": 5.48, "highest_NQR_line_MHz": 1.17}, "V2": {"Vzz_1e21_V_per_m2": -2.06, "asymmetry": 0.85, "Vzz_axis": "at 85° to its shortest bond (to V)", "isotope": "51V", "quadrupole_coupling_size_MHz": 2.6, "highest_NQR_line_MHz": 0.513}}}, "ground_state": {"method": "r²SCAN", "program": "dft", "energy_above_hull_meV_per_atom": 40, "magnetic_order": "none"}, "notes_on_the_results": {"notes": ["By Löwdin's projections, V1's d orbitals hold 4.01 electrons, and dxy + dx²−y² − (dxz + dyz)/2 − dz² is −0.26, with z along the axis of Vzz; V2's d orbitals hold 4.00 electrons, and dxy + dx²−y² − (dxz + dyz)/2 − dz² is +0.06, with z along the axis of Vzz. These counts move charge from anions to cations, so they compare only between sites with like neighbours, and to about 0.03 electron. A positive imbalance makes Vzz more positive, but uneven p orbitals, which aren't counted, often outweigh it.", "At Ta1 and Ta2, a coarser mesh of k-points may change the gradient by up to a quarter, or by 0.04 × 10²¹ V/m² where it is small.", "Where the asymmetry is near 1, Vzz's sign and axis say little.", "The remaining notes are on the crystal's structure and ground state.", "Another structure of this formula, one from OQMD in space group P6_3/mmc, lies 17 meV per atom below the crystal."]}, "run_times": {"this_property": ["r²SCAN single point with electric field gradients, 2 runs (12 atoms): 10 s (500 k-points) and 12 s (1,120 k-points) on 16 vCPUs.", "r²SCAN single point (12 atoms, 500 k-points): 8 s on 16 vCPUs (AMD EPYC).", "Together these used 8.0 vCPU-minutes."]}}